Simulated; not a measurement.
{"formula": "NaYNiH6", "space_group": "F-43m", "property": "orbital make-up of the electronic states", "method": {"name": "r²SCAN, with Löwdin's projections of the states", "program": "our DFT code", "known_error": "In our tests on 61 crystals, our DFT code and VASP agreed within 0.05 eV on a centre and 1 point on a share nine times in ten, but another choice of orbitals often changes a share by 10 to 60% of itself, and typically moves a centre by 0.1 eV, or by 0.3 for an early metal's d and 0.7 for a metal's p."}, "notes": ["Our DFT code projects the states on free atoms' orbitals, made orthogonal by Löwdin's method, and our own script averages over energy, so counts and shares are approximate.", "A shell's centre is the mean energy of the middle 80% of its filled states, over all its element's atoms, and its marks are the means around their 10% and 90% points. Its count includes its share of the bonds, so a formally empty shell has one too.", "Energies are from the Fermi level, and states are counted down to −12 eV, or −17 for Y 4d. A shell may have gaps between its marks, so its centre is a mean and needn't be a level. Weight in a distant band can pull a mark far out, and the centre too.", "Densities of states are of both spins, and are converged to about 5%, except beside narrow peaks and in dips. Those at the Fermi level are averaged over about 0.1 eV, so beside a steep edge they take in its tail.", "The rest of the states lies in shells that aren't named, such as most elements' outer s, or in no orbital, as between the atoms. Most metals' empty p shells aren't projected on, so their neighbours' counts and shares take in part of that weight.", "The d shell of Y is wide enough to take in part of the neighbours' states, so its weight in the filled states and at the Fermi level can be too high."], "caution": "The crystal's structure or ground state is in some doubt; see the notes after the results.", "structure": {"cell": {"a": 6.82}, "sites": [["Na", "4a", 0, 0, 0], ["Y", "4b", 0.5, 0.5, 0.5], ["Ni", "4c", 0.25, 0.25, 0.25], ["H", "24g", 0.0112, 0.25, 0.25]], "relaxed_in": "r²SCAN", "starting_structure": "a calculated one, made by putting other elements into a structure from the Materials Project or the Crystallography Open Database and relaxing it with the learned potential PET-OMat"}, "values": {"filled_shells": {"Y 4d": {"electrons_per_atom": 2.0, "centre_eV": -4.47, "lower_mark_eV": -7.1, "upper_mark_eV": -0.9}, "Ni 3d": {"electrons_per_atom": 8.7, "centre_eV": -3.99, "lower_mark_eV": -6.2, "upper_mark_eV": -2.4}, "H 1s": {"electrons_per_atom": 1.3, "centre_eV": -5.56, "lower_mark_eV": -8.1, "upper_mark_eV": -3.0}}, "states_at_the_fermi_level_per_eV_per_atom": 0.046, "mean_states_per_eV_per_atom_in_ranges_from_the_fermi_level": {"−1.5 to 0 eV": 0.13, "−0.3 to 0 eV": 0.046, "0 to 0.3 eV": 0.048, "0 to 1.5 eV": 0.15}, "shares_at_the_fermi_level_percent": {"Ni 3d": 36, "Y 4d": 33, "H 1s": 29, "the rest": 2}, "states_at_the_fermi_level_per_eV_per_atom_of_its_element": {"Y 4d": 0.14, "Ni 3d": 0.15, "H 1s": 0.02}}, "ground_state": {"method": "r²SCAN", "program": "our DFT code", "energy_above_hull_meV_per_atom": 51, "magnetic_order": "antiferromagnetic"}, "notes_on_the_results": {"notes": ["Within 1.5 eV of the Fermi level the density of states, per eV and atom and averaged over about 0.1 eV, is highest (0.37) at +0.60 eV. It stays above half of that from +0.43 to +0.93 eV. Within 1.5 eV of the Fermi level it is lowest (0.031) at the upper end of that range.", "The remaining notes are on the crystal's structure and ground state.", "Only some starts reach its moments, and DFT often gives such a metal moments that the real one lacks, so this one's may not be real.", "In its magnetic order, a distortion strains the crystal by up to 1.2% and shifts atoms by up to 0.01 Å, which is averaged out in the structure that is given."]}, "run_times": {"this_property": ["Our DFT code, r²SCAN single point with density of states (18 atoms, 384 k-points, 1,960-point k-mesh for the density of states, spin-polarised): 58 s on 16 vCPUs (Intel Xeon)."]}}